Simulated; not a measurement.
{"title": "Selective deposition: RuCp₂ [bis(cyclopentadienyl)ruthenium] on a layer of the inhibitor SiMe₂(NMe₂)₂ [bis(dimethylamino)dimethylsilane] on methylated amorphous SiO₂ (a model of SiOCH), with 2.8 Si–CH₃ and 1.4 OH per nm²", "layer": {"each_molecule_binds_by": "SiMe₂(NMe₂)₂ + H* → SiC₄H₁₂N* + C₂H₇N", "molecules_in_the_full_cell": 1, "molecules_per_nm2": 0.7, "note": "The layer is taken as given here, whether or not it would form and last at a process's temperature."}, "notation": "A star marks what is bound to the surface, and an inhibitor's group is written as its formula in square brackets.", "series": [{"series": "Selective deposition: RuCp₂ [bis(cyclopentadienyl)ruthenium] on a layer of SiMe₂(NMe₂)₂ [bis(dimethylamino)dimethylsilane] on each surface", "what_changes": "the surface"}, {"series": "Selective deposition: each precursor on a layer of SiMe₂(NMe₂)₂ [bis(dimethylamino)dimethylsilane] on methylated amorphous SiO₂ (a model of SiOCH), with 2.8 Si–CH₃ and 1.4 OH per nm²", "what_changes": "the precursor"}, {"series": "Selective deposition: RuCp₂ [bis(cyclopentadienyl)ruthenium] on a layer of each inhibitor on methylated amorphous SiO₂ (a model of SiOCH), with 2.8 Si–CH₃ and 1.4 OH per nm²", "what_changes": "the inhibitor"}], "method": {"slab": "The slab was cut from a glass that the learned potential PET-MAD-S 1.6 quenched from the melt, and that r²SCAN+rVV10 relaxed to zero stress. Its lower part is held, and the cut bonds there are capped with H or OH. That potential chose which silanols to condense, and CH₃ then took the place of four of the six OH that were left. One OH lies in the open, and the other is sheltered, on a Si that also bears a CH₃. r²SCAN+rVV10 relaxed that, and found none of a learned potential's annealed forms lower. Learned potentials proposed the layer's packing. For this record DFT relaxed all but the 34 held atoms of the slab's 126 (Si₃₀C₈H₃₁NO₅₆), in a periodic cell of 12.05 by 12.04 Å at 91° (1.45 nm²) that is 27.5 Å high.", "dft": "Plane-wave PAW DFT, with a cutoff of 540 eV (around which the plane waves fade out), the Γ point alone, Gaussian smearing of 0.01 eV and a dipole correction. Each gas is one molecule in a box, at the same cutoff. Structures were converged on r²SCAN+rVV10's own forces, to 0.05 eV/Å, or at worst 0.1, unless a doubt says otherwise, by our optimiser, in which a learned potential only chooses the next point. Each energy is then a single point with a search for lower electronic states, magnetic ones included. The values in HSE06-D3(BJ), optB88-vdW, rev-vdW-DF2 and ωB97M-V are such single points on r²SCAN+rVV10's structures, and not those methods' own minima or saddles.", "search": "The structures were proposed by the potential PET-MAD (PET-MAD-S 1.6, learned from r²SCAN without spin), with D3(BJ) added. For binding, the whole precursor was dropped on the layer from up to 32 starts, and the lowest were briefly annealed with the layer. A reaction's own start counts as bound too, unless the potential's way in to it has a hump that would hinder it. A lower start behind such a hump is noted, or listed as a reaction if it binds by over 1.8 eV. Each search's energies count from the lowest, in DFT, of a few forms of the layer alone, among them any lower one that it had itself made. These reactions were searched, unless a note says otherwise: the sort that is fastest on the clean face and up to two others, at the roomiest places that the layer leaves, and the likeliest of a few sorts of attack on the inhibitor. For each, the precursor was lowered into the layer from up to 32 starts, held with its bonds half made, and annealed. The lowest structures were climbed to saddles, or scanned along those bonds. Where the top was low, the precursor was also drawn back out by stages, to look for a higher point on its way in. DFT then converged the best path's top and its products, but didn't follow the path between them. A saddle has a negative curvature in DFT along the reacting bonds, and may have soft unstable motions besides. Where none was reached, the top is a structure that springs held, without the springs' energy, which can lie above or below the true saddle. Where the way in has a top too, the values are for the one whose free energy at 500 K is estimated to be higher, and each rate takes whichever is higher by its own method and temperature. A second learned potential also annealed some of the best structures, and its structure is used where DFT found that clearly lower. A lower pose or path, or another reaction altogether, may exist.", "states": "All of these are r²SCAN+rVV10's, unless a key names another method. An atom's number is its place in the cell, and a bonded neighbour is any atom within about 1.3 times the sum of the covalent radii, which at a saddle can be a mere contact. Energies count from the surface before the step, with any arriving gas far away. A slab's gap and edges are those of the whole thin slab at its k-points, surface states and underside included, so they aren't the material's own. The dipole is the whole cell's, and is positive where its positive end is on top. The room above a site is the mean distance to the inhibitors' nearest heavy atom from points 1.5, 3 and 4.5 Å above it, each counted up to 6 Å. Positions are those of the precursor and the atoms that hold it, with the vacuum along +z.", "rates": "Rates are by transition-state theory, from each named method's energies on r²SCAN+rVV10's structures, with a value for each temperature. The spread is the range of the methods' logarithms. rev-vdW-DF2 and optB88-vdW are close kin, so their agreement shows little. Gases are ideal, with their translation, rigid rotation, symmetry number and spin. Estimated vibrations come from a rule of ours, which turns a gas's rigid motions into soft vibrations and is fitted to calculated ones, so their prefactors are only typical ones. On 919 calculated states, most of them outside that fit, it misses the free energy's thermal part by 12% on average (about 13-fold in a rate at 280 °C), and by far more with bulky ligands, so it's shifted to match a like calculated state where there is one. For a bulky precursor that is bonded or reacting on an insulator's layer, that shift instead comes from fits of ours to how tightly its structure is held, made on about 4,000 calculated states. With each face left out in turn, they miss those states' thermal part by 5% on average (about threefold in a rate at 250 °C). They're less sure in the most crowded states, and at a top that is no saddle. Every site is taken to cover 0.2 nm², to match the calculated one, to ignore its neighbours and to trap each molecule that strikes it while it's empty. Desorption follows from that by detailed balance. “At once” marks a constant over kT/h, about 10¹³ s⁻¹, where this theory fails and no spread is given. A reaction's rate is how fast an unreacted site is converted for good, if that were its only reaction. A product can fall back until its by-product leaves, or until a further step uses it up, which is assumed to take a second. Only the time that a site spends unreacted is counted, so a rate can exceed that step's. The rate includes the wait for a molecule, so it can't exceed the collisions, and methods that all reach that limit may still differ on the barrier. Tunnelling, other conformers and a weakly bound molecule's free gliding are left out, so the spread isn't the whole error. These are single steps on an ideal face, and not rates of growth."}, "known_errors": ["This method's transition states missed our check against measurements: r²SCAN+rVV10 put 18 of 19, mostly of small molecules on silicon and metals, lower against the gas than experiments do, and was off by 0.38 eV on average (76% of their mean size, or 3.7 decades in a rate at 250 °C), and rev-vdW-DF2 by 0.30 eV (59%). A second check judged r²SCAN+rVV10's mean errors by pass marks that we fixed beforehand. Its measurements are mostly of small molecules, and its desorptions mostly of weakly bound ones, near 200 K. The 55 free-energy barriers to desorption from metals were 22% off, mostly too high, which passes, but is no better than guessing one value for all (rev-vdW-DF2 was 30% off, mostly too low, and misses). Without Au and Ag r²SCAN+rVV10's error is 32%, which would miss. The 31 on bare oxides and graphite were 18% off, which passes (rev-vdW-DF2 was 29% off, and misses). The 20 prefactors of desorption were 1.5 decades off, mostly too high, which only just passes, but is no better than guessing one value for all. The 16 free-energy barriers to a first reaction on metals were 26% off, mostly too low, which misses (rev-vdW-DF2 was 26% off, mostly too low, and misses). The 14 free-energy barriers to a layer's decomposition on metals were 51% off, mostly too high, which misses, and is no better than guessing one value for all (rev-vdW-DF2 was 50% off, and misses). The worst was four times too high, in a perfect layer that left its fragments no free site, and 3 more layers gave no value. The 10 chances that a precursor reacts at a collision were 4.2 decades off, too high in 8, which misses, and is no better than guessing one value for all (rev-vdW-DF2 was 4.0 decades off, too high in 8, and misses). About half of those references are our estimates from the dose that saturates a face, whereas the calculation is for its best site. The 12 chances that H₂ or CH₄ reacts at a collision with a metal were 1.6 decades off, too high in 12, which passes (rev-vdW-DF2 was 1.0 decades off, too high in 10, and passes). The 43 full layers' densities were 27% off, which misses. On metals the outcome was right for 42 of 43 molecules that react on heating, and 18 of 27 that leave whole, which misses. Another 5 of its slowest cases hadn't ended. No rate was checked for a precursor of Mo, Ru or Hf, on a native oxide, or for any precursor on a layer.", "The layer is one packing in a small periodic cell, on an ideal slab, and a missing molecule repeats in every cell. A real layer has a range of gaps, and boundaries and dirt, and can spread aside to make room. A co-reactant can also change it, as by hydrolysing a silane's remaining ligands. So these numbers don't say whether a real film grows. No barrier in a layer has been checked against a measurement.", "Forty cases on layers were searched again, from another seed and with twice the effort. In r²SCAN+rVV10, 76 bound states moved by 0.06 eV on average (5% of the binding), and three were lower by 0.2 to 0.9 eV. 126 reactions' tops moved by 0.15 eV (13% of their mean distance from the gas's level): 12 were lower by 0.2 to 1.3 eV, and 14 higher by 0.2 to 1.0. So the fastest rate at 250 °C moved over a hundredfold on 17 of 75 faces. Both searches share their potentials and their rules for sites, and can miss the same path.", "Outside the rates, energies are electronic ones, extrapolated to no smearing, with no zero-point, thermal or entropy terms and no spin–orbit coupling. They hold for this slab and coverage, and the slab's size wasn't varied for this case.", "These are calculated steps on ideal slabs, and no forecast of whether or where a film grows, even where the methods agree. A rule that we built on such steps called 22 of 50 published cases of selective deposition rightly (44%), where always saying “no selectivity” gets 25.", "The SiOCH slab may not be in its lowest form. "], "doubts": ["This is one patch of 1.5 nm² of one glass, whose sites differ from each other and from other patches'. It has strained small rings, and hollows about 5 Å deep. Its methyls are all on top, where a real low-k film also has them inside, and often pores."], "on_the_full_layer": {"the_layer_alone": {"room_above_the_roomiest_site_Å": 6.0, "gap_eV": {"r²SCAN+rVV10": 3.83, "HSE06-D3(BJ)": 4.71}, "band_edges_from_the_vacuum_eV": {"r²SCAN+rVV10": {"highest_filled": -5.03, "lowest_empty": -1.2}, "HSE06-D3(BJ)": {"highest_filled": -5.71, "lowest_empty": -1.0}}, "dipole_e_Å": 0.03}, "binding": {"value": {"quantity": "adsorption energy of the whole precursor, which is negative where it binds", "eV": {"r²SCAN+rVV10": -0.62, "HSE06-D3(BJ)": -0.71, "optB88-vdW": -0.81, "rev-vdW-DF2": -0.57, "ωB97M-V": -0.7}, "agreement": "The slab's 5 methods with dispersion agree on the sign, and span 0.24 eV, or 39% of r²SCAN+rVV10's value."}, "held_by": "no bond or hydrogen bond, going by distances", "shortest_distances_Å": {"its H to the face's O": 2.43}, "height_of_its_Ru_above_the_undisturbed_layer's_highest_heavy_atom_Å": 0.3, "bader_charge_of_the_bound_molecule_e": 0.0}, "reactions": [{"sort": "exchange of its C₅H₅ with the face's O–H", "equation": "O–H* + RuCp₂ → O–Ru(C₅H₅)* + CpH"}, {"sort": "an attack across the Si–O bond that anchors the inhibitor", "equation": "O–[C₄H₁₂NSi]* + RuCp₂ → O–Ru(C₅H₅)* + [C₄H₁₂NSi]C₅H₅", "outcome": "DFT converged a saddle, which in the learned potential leads from the whole precursor to the products.", "doubts": ["Its way in between the inhibitors wasn't followed all the way from the gas, and may have a higher point."], "values": [{"quantity": "energy of the saddle, from the layer and the gas apart", "eV": {"r²SCAN+rVV10": 3.0, "HSE06-D3(BJ)": 3.21, "optB88-vdW": 2.72, "rev-vdW-DF2": 2.96, "ωB97M-V": 3.12}, "agreement": "The slab's 5 methods with dispersion agree on the sign, and span 0.49 eV, or 16% of r²SCAN+rVV10's value."}, {"quantity": "barrier, from the bound precursor to the saddle", "eV": {"r²SCAN+rVV10": 3.62, "HSE06-D3(BJ)": 3.92, "optB88-vdW": 3.53, "rev-vdW-DF2": 3.53, "ωB97M-V": 3.81}, "agreement": "The slab's 5 methods with dispersion span 0.39 eV, or 11% of r²SCAN+rVV10's value."}, {"quantity": "reaction energy with all the products on the surface, from the layer and the gas apart", "eV": {"r²SCAN+rVV10": 2.39, "HSE06-D3(BJ)": 2.48, "optB88-vdW": 2.05, "rev-vdW-DF2": 2.36, "ωB97M-V": 2.53}, "agreement": "The slab's 5 methods with dispersion agree on the sign, and span 0.48 eV, or 20% of r²SCAN+rVV10's value."}, {"quantity": "reaction energy with its last product in the gas, from the layer and the gas apart", "eV": {"r²SCAN+rVV10": 3.67, "HSE06-D3(BJ)": 3.72, "optB88-vdW": 3.45, "rev-vdW-DF2": 3.47, "ωB97M-V": 3.77}, "agreement": "The slab's 5 methods with dispersion agree on the sign, and span 0.32 eV, or 9% of r²SCAN+rVV10's value."}], "states": [{"state": "the reaction's top", "energy_eV": 3.0, "lengths_Å": {"Si109–C128": 1.98, "Ru127–O106": 2.69, "Si109–O106": 2.23, "Ru127–C128": 2.52, "Ru127–C129": 2.26, "Ru127–C130": 2.2, "Ru127–C131": 2.17, "Ru127–C132": 2.23}, "height_of_its_Ru_above_the_undisturbed_layer's_highest_heavy_atom_Å": -0.5, "bonded_neighbours_Å": {"O106": "Si71 1.58, Si109 2.23", "Si109": "N119 1.80, C110 1.87, C114 1.88, C128 1.98, O106 2.23", "Ru127": "10 C at 2.12 to 2.52", "C128": "H133 1.11, C129 1.48, C132 1.49, Si109 1.98, Ru127 2.52"}, "bader_charges_e": {"O106": -1.58, "Si109": 2.98, "Ru127": 0.81, "C128": -0.54}, "gap_eV": {"r²SCAN+rVV10": 1.69, "HSE06-D3(BJ)": 2.7}, "dipole_e_Å": 0.5}, {"state": "the products on the surface", "energy_eV": 2.39, "lengths_Å": {"Si109–C128": 1.91, "Ru127–O106": 2.04, "Si109–O106": 3.5, "Ru127–C128": 3.23, "Ru127–C129": 2.26, "Ru127–C130": 2.26, "Ru127–C131": 3.15, "Ru127–C132": 3.6}, "height_of_its_Ru_above_the_undisturbed_layer's_highest_heavy_atom_Å": -0.9, "bonded_neighbours_Å": {"O106": "Si71 1.58, Ru127 2.04", "Si109": "N119 1.73, C110 1.87, C114 1.87, C128 1.91", "Ru127": "O106 2.04, C142 2.12, C139 2.12, C140 2.12, C138 2.15, C141 2.16, C130 2.26, C129 2.26", "C128": "H133 1.11, C132 1.49, C129 1.51, Si109 1.91"}, "bader_charges_e": {"O106": -1.49, "Si109": 2.99, "Ru127": 0.88, "C128": -0.63}, "gap_eV": {"r²SCAN+rVV10": 1.99, "HSE06-D3(BJ)": 3.18}, "dipole_e_Å": 0.37}, {"state": "the surface without what leaves", "energy_eV": 3.67, "lengths_Å": {"Ru127–O106": 1.92}, "height_of_its_Ru_above_the_undisturbed_layer's_highest_heavy_atom_Å": -1.1, "bonded_neighbours_Å": {"O106": "Si71 1.60, Ru127 1.92", "Ru127": "O106 1.92, C138 2.08, C142 2.08, C141 2.12, C139 2.12, C140 2.16"}, "bader_charges_e": {"O106": -1.44, "Ru127": 0.76}, "gap_eV": {"r²SCAN+rVV10": 2.46, "HSE06-D3(BJ)": 3.76}, "dipole_e_Å": 0.27}]}], "rates": {"celsius": [150, 250, 350], "gas_pressure_Pa": 10, "log10_collisions_with_a_site_per_second": [4.2, 4.2, 4.1], "the_whole_molecule": {"vibrations": "estimated", "entropy_of_adsorption_J_per_mol_K_at_250_C_and_1_bar": -160, "desorption": {"log10_prefactor_per_second_at_250_C": 16.3, "arrhenius_activation_energy_eV_at_250_C": {"r²SCAN+rVV10": 0.51, "rev-vdW-DF2": 0.46, "optB88-vdW": 0.7, "HSE06-D3(BJ)": 0.6, "ωB97M-V": 0.58}, "log10_rate_constant_per_second": {"r²SCAN+rVV10": [10.2, 11.4, 12.2], "rev-vdW-DF2": [10.8, 11.9, 12.6], "optB88-vdW": [7.9, 9.5, 10.6], "HSE06-D3(BJ)": [9.1, 10.5, 11.4], "ωB97M-V": [9.3, 10.7, 11.6], "spread": [2.9, 2.4, 2.0]}}, "log10_share_of_sites_taken_if_it_did_not_react": {"r²SCAN+rVV10": [-6.0, -7.2, -8.0], "rev-vdW-DF2": [-6.6, -7.7, -8.5], "optB88-vdW": [-3.7, -5.4, -6.5], "HSE06-D3(BJ)": [-4.9, -6.3, -7.3], "ωB97M-V": [-5.1, -6.5, -7.4], "spread": [2.9, 2.3, 2.0]}}, "reactions": [{"equation": "O–H* + RuCp₂ → O–Ru(C₅H₅)* + CpH"}, {"equation": "O–[C₄H₁₂NSi]* + RuCp₂ → O–Ru(C₅H₅)* + [C₄H₁₂NSi]C₅H₅, where the inhibitor's group is in square brackets", "vibrations": "estimated", "over_its_transition_state_from_the_bound_molecule": {"log10_prefactor_per_second_at_250_C": 11.1, "log10_rate_constant_per_second": {"r²SCAN+rVV10": [-31.6, -23.5, -17.9], "rev-vdW-DF2": [-30.5, -22.6, -17.2], "optB88-vdW": [-30.5, -22.6, -17.2], "HSE06-D3(BJ)": [-35.2, -26.3, -20.3], "ωB97M-V": [-33.9, -25.3, -19.5], "spread": [4.7, 3.7, 3.1]}}, "log10_rate_per_site_per_second_if_it_were_the_only_reaction": {"r²SCAN+rVV10": [-37.7, -30.7, -26.0], "rev-vdW-DF2": [-37.1, -30.3, -25.6], "optB88-vdW": [-34.6, -28.0, -23.6], "HSE06-D3(BJ)": [-40.1, -32.7, -27.6], "ωB97M-V": [-39.1, -31.8, -26.9], "spread": [5.5, 4.7, 4.0]}}]}}, "run_times": ["annealing of the layer with the learned potential PET-MAD and D3(BJ) (126 atoms): 526 s on 16 vCPUs (AMD EPYC).", "search for the precursor's poses on the layer with the learned potential PET-MAD and D3(BJ) (147 atoms): 819 s on 16 vCPUs (AMD EPYC).", "search for the precursor's reaction in the layer with the learned potential PET-MAD and D3(BJ), 2 runs (147 atoms): 2,193 to 4,231 s each on 16 vCPUs (AMD EPYC, Intel Xeon).", "r²SCAN+rVV10 relaxation of a molecule in the DFT code, with the learned potential PET-MAD choosing the steps, 3 runs (11 to 28 atoms): 28 to 82 s each on 8 vCPUs (AMD EPYC, Intel Xeon).", "r²SCAN+rVV10 single point of a molecule in the DFT code, with a search for lower electronic states, 3 runs (11 to 28 atoms): 53 to 134 s each on 8 vCPUs (AMD EPYC).", "r²SCAN+rVV10 relaxation, with the learned potential PET-MAD choosing the steps, 10 runs (119 to 147 atoms): 32 to 140 s each on 16 vCPUs (AMD EPYC, Intel Xeon).", "anneals by molecular dynamics, and relaxations with a learned potential, and not DFT, 3 runs (147 atoms): 36 to 100 s each on one shared H100.", "r²SCAN+rVV10 single point, with a search for lower electronic states, 8 runs (119 to 147 atoms): 73 to 206 s each on 16 vCPUs (AMD EPYC, Intel Xeon).", "r²SCAN+rVV10 search for a saddle in the DFT code, with the learned potential PET-MAD choosing the steps, 2 runs (147 atoms): 197 to 250 s each on 16 vCPUs (AMD EPYC).", "rev-vdW-DF2 single point, with a search for lower electronic states (126 atoms): 60 s on 16 vCPUs (AMD EPYC).", "optB88-vdW single point, with a search for lower electronic states (126 atoms): 51 s on 16 vCPUs (AMD EPYC).", "HSE06-D3(BJ) single point, with a search for lower electronic states (126 atoms): 17 s on one H200.", "ωB97M-V single point, with a search for lower electronic states (126 atoms): 25 s on one H200.", "rev-vdW-DF2 single point of a molecule in the DFT code, with a search for lower electronic states, 3 runs (11 to 28 atoms): 24 to 60 s each on 8 vCPUs (AMD EPYC).", "optB88-vdW single point of a molecule in the DFT code, with a search for lower electronic states, 3 runs (11 to 28 atoms): 17 to 59 s each on 8 vCPUs (AMD EPYC).", "HSE06-D3(BJ) single point of a molecule in the DFT code, with a search for lower electronic states, 2 runs (21 to 28 atoms): 12 to 15 s each on one H200.", "ωB97M-V single point of a molecule in the DFT code, with a search for lower electronic states, 2 runs (21 to 28 atoms): 16 to 18 s each on one H200.", "HSE06-D3(BJ) single point of a molecule in the DFT code, with a search for lower electronic states (11 atoms): 21 s on 8 vCPUs (AMD EPYC).", "ωB97M-V single point of a molecule in the DFT code, with a search for lower electronic states (11 atoms): 65 s on 8 vCPUs (AMD EPYC).", "rev-vdW-DF2 single points on 7 structures in the DFT code, with a search for lower electronic states (147 atoms): 520 s on 16 vCPUs (AMD EPYC).", "optB88-vdW single points on 7 structures in the DFT code, with a search for lower electronic states (147 atoms): 522 s on 16 vCPUs (AMD EPYC).", "HSE06-D3(BJ) single points on 7 structures in the DFT code, with a search for lower electronic states (147 atoms): 101 s on one H200.", "ωB97M-V single points on 7 structures in the DFT code, with a search for lower electronic states (147 atoms): 326 s on one H200."]}